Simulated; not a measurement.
{"formula": "Ca8As5P", "space_group": "I-4", "property": "band gap", "method": {"name": "HSE06, without phonons or spin–orbit coupling", "program": "dft", "known_error": "In our tests HSE06 closed several narrow gaps, of up to 0.3 eV, and an optical one of 0.75 eV. A zero can also be false where the real crystal has a lower symmetry."}, "structure": {"cell": {"a": 8.84, "c": 8.869}, "sites": [["Ca", "8g", 0.0693, 0.1838, 0.304], ["Ca", "8g", 0.071, 0.3225, 0.948], ["As", "2a", 0, 0, 0], ["As", "8g", 0.1242, 0.2506, 0.6261], ["P", "2c", 0, 0.5, 0.25]], "relaxed_in": "r²SCAN+rVV10", "starting_structure": "a calculated one from the Alexandria database"}, "values": {"band_gap_eV": 0.0}, "ground_state": {"method": "r²SCAN+rVV10", "program": "dft", "energy_above_hull_meV_per_atom": 50, "band_gap_eV": 0.0, "magnetic_order": "none"}, "notes_on_the_results": {"notes": ["The remaining notes are on the crystal's structure and ground state.", "The ground state's Fermi level lies about 0.6 eV below a gap of about 1.9 eV, with 2 holes between them for every 14 atoms."]}, "run_times": {"this_property": ["HSE06 single point with band energies (14 atoms, 45 k-points, bands at 7 k-points): 49 s on 16 vCPUs (AMD EPYC)."]}}